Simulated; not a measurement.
{"formula": "AgHg2AlS4", "space_group": "I-42m", "property": "point defect", "of": {"defect": "La on Hg's site"}, "method": {"name": "DD-RSH-CAM supercell at one k-point, with the atoms held where r²SCAN left them after a search in PBEsol, and corrected for its size", "program": "VASP 6.6.1, with our DFT code for the band gap and the permittivities, and pydefect 0.10.1 for the correction", "known_error": "Seventeen donors' levels were 0.19 eV from measured ones on average, but the six deeper than 0.1 eV were 0.4 off and the worst 1.7."}, "notes": ["Charges from +1 to −1 were calculated, in a supercell of 48 atoms whose images lie 10.8 Å apart. There, at one mean-value k-point, away from Γ, VASP relaxed eight defect structures with PBEsol, and then, with r²SCAN, the best at each charge that the defect held. A relaxation stops, often at its first step in the second functional, once it is predicted to gain under 4 meV more in the first or 8 meV in the second, and that gain is counted. One that runs out of steps may have up to 50 meV left. The size correction (after Kumagai and Oba) uses a static permittivity of 12.3 to 17.8 by axis.", "VASP then ran DD-RSH-CAM on two of the defect's structures and on the perfect cell, with the atoms held. Those are the states that were stable in r²SCAN or might become so, with any other spin that lay lowest in PBEsol but that neither of the two could hold, and the hybrid hasn't tested any other charge. The valence-band top is the perfect cell's highest level, moved by r²SCAN's step from its k-point to the true top, and the gap of 2.0 eV is DD-RSH-CAM's by our DFT code. These values leave out spin–orbit coupling, which narrows the ground state's gap by 0.03 eV. DD-RSH-CAM's share of exact exchange falls from 100% at short range to 14% at long range, which is the inverse of the crystal's electronic permittivity, and is half way between at 0.4 Å.", "Only the nearest neighbours are listed, so longer bonds may be left out.", "A shallow level's depth isn't the hybrid's own, since the model takes its mass and permittivity from the study in r²SCAN.", "The remaining notes are on the crystal's structure and ground state.", "r²SCAN puts Cu's and Ag's filled d levels too high, so such a compound's gap is typically 0.6 to 1.1 eV too narrow, and can close."], "caution": "Some of these results are doubtful; see the notes after them.", "structure": {"cell": {"a": 5.837, "c": 11.056}, "sites": [["Ag", "2a", 0, 0, 0], ["Hg", "4d", 0, 0.5, 0.25], ["Al", "2b", 0, 0, 0.5], ["S", "8i", 0.2283, 0.2283, 0.3865]], "relaxed_in": "r²SCAN", "starting_structure": "a calculated one, made by putting other elements into a structure from the Materials Project or the Crystallography Open Database and relaxing it with the learned potential PET-OMat"}, "values": {"host_band_gap_eV": 1.99, "stable_charges": [1, 0], "transition_levels": [{"charges": "+1/0", "above_valence_band_eV": 1.99, "below_conduction_band_eV": 0.0, "kind": "shallow donor"}]}, "ground_state": {"method": "r²SCAN", "program": "our DFT code", "energy_above_hull_meV_per_atom": 22, "magnetic_order": "none"}, "notes_on_the_results": {"notes": ["As the Fermi level rises through the gap, the defect's charge goes from +1 to 0. (+1/0) is shallow: no deeper state of its electron was found, and a hydrogen-like model with a calculated band mass of 0.16 free-electron masses binds it by under 0.01 eV. No negative state was found to be stable in the gap.", "Counting from the valence-band top, the study from r²SCAN's energies, in HSE06's gap of 1.6 eV, has (+1/0) shallow, under 0.01 eV from the conduction-band bottom by a hydrogen-like model.", "At a charge of +1, it has 4 S at 2.74 Å, where Hg had 4 S at 2.56 Å.", "In DD-RSH-CAM some of the charge is in a band at a charge of 0, so that state is left out.", "Where La has a partly filled d or f shell, its levels are less sure, since its structures and spins come from semilocal functionals, and a hybrid too can misplace such a shell. At a charge of −1 the extra electrons spread widely from each of the search's usual starting structures that settled in PBEsol, whose conduction band lies too low. So three distorted starting structures were relaxed again at a k-point where that band lies 0.63 eV higher. None gave a settled structure with those electrons localised in the gap. A DX centre isn't ruled out.", "These further numbers aren't settled. A state at a charge of 0 isn't counted, since some of the charge is in a band. If it is counted, then by DD-RSH-CAM's own states, at +1 and 0, (+1/0) lies 0.71 eV inside the conduction band. The energy of so spread an electron depends on the cell. At its one k-point, the perfect crystal's lowest empty level lies 1.03 eV above the conduction-band bottom, and the electron gains up to 0.25 eV by exchange with itself."]}, "run_times": {"this_property": ["Our DFT code, r²SCAN DFPT permittivity and Born charges with their ground state (8 atoms, 147 k-points, 8×8×8 k-mesh for the density and further k-points of its own for the field's response): 31 s on 16 vCPUs (AMD EPYC).", "Our DFT code, RPA@r²SCAN dielectric matrix at one q-point with its ground state (8 atoms, 4 k-points, 786 empty bands, 150 eV screening cutoff): 12 s on 16 vCPUs (AMD EPYC).", "Our DFT code, DD-RSH-CAM single point (8 atoms, 75 k-points): 35 s on 16 vCPUs (AMD EPYC).", "Our DFT code, DD-RSH-CAM's screened stand-in single point with band energies (8 atoms, 75 k-points, bands at 2 k-points): 53 s on 16 vCPUs (AMD EPYC).", "Our DFT code, HSE06 single point with band energies (8 atoms, 75 k-points, bands at 2 k-points): 39 s on 16 vCPUs (AMD EPYC).", "Our DFT code, r²SCAN single point with band energies (8 atoms, 5×5×5 k-mesh, bands at 4 k-points): 10 s on 4 vCPUs (AMD EPYC).", "Our DFT code, r²SCAN DFPT Γ-point phonons, permittivity and Born charges with their ground state (8 atoms, 147 k-points, 8×8×8 k-mesh for the density and further k-points of its own for the field's response): 38 s on 16 vCPUs (AMD EPYC).", "Our DFT code, r²SCAN DFPT Γ-point phonons with their ground state (8 atoms, 432 k-points): 45 s on 16 vCPUs (AMD EPYC).", "pydefect, finite-size charge corrections, 8 runs: 2 to 3 s each on 4 vCPUs, summing to 18 s.", "Its runs, timed or not, include those on the perfect crystal, and the semilocal search for the defect's structures."]}}